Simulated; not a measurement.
{"formula": "V4Ru3Pt2", "space_group": "C2/m", "property": "orbital make-up of the electronic states", "method": {"name": "r²SCAN, with Löwdin's projections of the states", "program": "our DFT code", "known_error": "In our tests on 61 crystals, our DFT code and VASP agreed within 0.05 eV on a centre and 1 point on a share nine times in ten, but another choice of orbitals often changes a share by 10 to 60% of itself, and typically moves a centre by 0.1 eV, or by 0.3 for an early metal's d and 0.7 for a metal's p."}, "notes": ["Our DFT code projects the states on free atoms' orbitals, made orthogonal by Löwdin's method, and our own script averages over energy, so counts and shares are approximate.", "A shell's centre is the mean energy of the middle 80% of its filled states, over all its element's atoms, and its marks are the means around their 10% and 90% points. Its count includes its share of the bonds, so a formally empty shell has one too.", "Energies are from the Fermi level, and states are counted down to −12 eV, or −17 for V 3d. A shell may have gaps between its marks, so its centre is a mean and needn't be a level. Weight in a distant band can pull a mark far out, and the centre too.", "Densities of states are of both spins, and are converged to about 5%, except beside narrow peaks and in dips. Those at the Fermi level are averaged over about 0.1 eV, so beside a steep edge they take in its tail.", "The rest of the states lies in shells that aren't named, such as most elements' outer s, or in no orbital, as between the atoms. Most metals' empty p shells aren't projected on, so their neighbours' counts and shares take in part of that weight.", "These states are calculated without spin–orbit coupling, which would split Pt 5d.", "The remaining notes are on the crystal's structure and ground state.", "r²SCAN can give a metal moments that are too large, or that the real one lacks, and can choose the wrong order."], "values": {"filled_shells": {"V 3d": {"electrons_per_atom": 3.8, "centre_eV": -2.07, "lower_mark_eV": -5.1, "upper_mark_eV": -0.4}, "Ru 4d": {"electrons_per_atom": 7.3, "centre_eV": -2.75, "lower_mark_eV": -5.3, "upper_mark_eV": -0.8}, "Pt 5d": {"electrons_per_atom": 8.8, "centre_eV": -4.36, "lower_mark_eV": -5.6, "upper_mark_eV": -1.6}}, "states_at_the_fermi_level_per_eV_per_atom": 0.74, "mean_states_per_eV_per_atom_in_ranges_from_the_fermi_level": {"−1.5 to 0 eV": 1.1, "−0.3 to 0 eV": 0.83, "0 to 0.3 eV": 0.89, "0 to 1.5 eV": 1.07}, "shares_at_the_fermi_level_percent": {"V 3d": 56, "Ru 4d": 23, "Pt 5d": 9, "the rest": 12}, "states_at_the_fermi_level_per_eV_per_atom_of_its_element": {"V 3d": 0.94, "Ru 4d": 0.52, "Pt 5d": 0.29}}, "structure": {"cell": {"a": 8.358, "b": 3.876, "c": 7.946, "beta": 104.4}, "sites": [["V", "4i", 0.0105, 0, 0.3443], ["V", "4i", 0.3385, 0, 0.1127], ["Ru", "2a", 0, 0, 0], ["Ru", "4i", 0.3367, 0, 0.4348], ["Pt", "4i", 0.3326, 0, 0.7794]], "relaxed_in": "r²SCAN", "starting_structure": "a calculated one from the Alexandria database"}, "ground_state": {"method": "r²SCAN", "program": "our DFT code", "energy_above_hull_meV_per_atom": 137, "magnetic_order": "ferromagnetic"}, "notes_on_the_results": {"notes": ["Within 1.5 eV of the Fermi level the density of states, per eV and atom and averaged over about 0.1 eV, is highest (1.38) at the upper end of that range. Within 1.5 eV of the Fermi level it is lowest (0.74) at the Fermi level."]}, "run_times": {"this_property": ["Our DFT code, r²SCAN single point with density of states (9 atoms, 500 k-points, 3,249-point k-mesh for the density of states, spin-polarised): 77 s on 16 vCPUs (AMD EPYC)."]}}